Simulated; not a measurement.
{"formula": "Tl2HfSe3", "space_group": "P2_1/m", "property": "point defect", "of": {"defect": "V on Hf's site"}, "method": {"name": "r²SCAN+rVV10 supercell at one k-point, searched from several starting structures in PBEsol, corrected for its size, and set against HSE06's band edges", "program": "VASP 6.6.1, with our DFT code for the band edges and the permittivity, and pydefect 0.10.1 for the correction", "known_error": "Twenty-nine levels of Ti to Cu, nearly all in tetrahedral semiconductors, were 0.2 eV from measured ones on average, but both in gaps of over 3.5 eV were 0.8 too high; formation energies were 0.5 eV off for Schottky and Frenkel pairs, nearly all in halides, and a like calculation of neutral oxygen vacancies was 0.8 eV off."}, "notes": ["Charges from +1 to −3 were calculated, in a supercell of 48 atoms whose images lie 11.3 Å apart. There, at one mean-value k-point, away from Γ, VASP relaxed 28 defect structures with PBEsol, and then, with r²SCAN+rVV10, the best at each charge that the defect held. A relaxation stops, often at its first step in the second functional, once it is predicted to gain under 4 meV more in the first or 8 meV in the second, and that gain is counted. One that runs out of steps may have up to 50 meV left. The size correction (after Kumagai and Oba) uses a static permittivity of 21 to 29 by axis.", "Where V has a partly filled d or f shell, its levels are less sure, since r²SCAN misplaces such a shell.", "Only the nearest neighbours are listed, so longer bonds may be left out.", "The remaining notes are on the crystal's structure and ground state.", "Without spin–orbit coupling, a narrow gap in r²SCAN+rVV10 of a compound of Sb, Te, Hg or Tl can be too wide as well as too narrow.", "With spin–orbit coupling a gap in r²SCAN+rVV10 is usually too narrow, so it needn't be nearer the real one than the gap without."], "caution": "Some of these results are doubtful; see the notes after them.", "structure": {"cell": {"a": 8.146, "b": 3.882, "c": 10.623, "beta": 97.39}, "sites": [["Tl", "2e", 0.0639, 0.25, 0.1587], ["Tl", "2e", 0.7504, 0.25, 0.5038], ["Hf", "2e", 0.4101, 0.25, 0.8345], ["Se", "2e", 0.1307, 0.25, 0.69], ["Se", "2e", 0.4526, 0.25, 0.2891], ["Se", "2e", 0.6913, 0.25, 0.0139]], "relaxed_in": "r²SCAN+rVV10", "starting_structure": "a measured one from the Crystallography Open Database"}, "values": {"host_band_gap_eV": 1.02, "stable_charges": [0, -1, -2], "further_charges_may_be_stable": true, "transition_levels": [{"charges": "0/-1", "above_valence_band_eV": null, "below_conduction_band_eV": null}, {"charges": "-1/-2", "above_valence_band_eV": 0.43, "below_conduction_band_eV": 0.59}], "formation_energy_with_fermi_level_at_valence_band_top_eV": {"0": null, "-1": 0.55, "-2": 0.98}, "formation_energy_with_fermi_level_in_mid_gap_eV": -0.05, "growth_for_these_energies": {"favours_the_defect": "most", "chemical_potentials_from_elements_at_0_K_eV": {"V": -1.92, "Hf": -3.94}, "in_equilibrium_with": ["solid Tl₄HfSe₄ from the Materials Project", "solid V₃Se₄ from the Materials Project", "solid Tl₃VSe₄ from the Materials Project"]}, "unpaired_electrons": {"-1": 2, "-2": 3}, "capture_of_a_carrier": {"charge_before": -1, "captures": "electron", "zero_phonon_line_eV": 0.59, "relaxation_energy_eV": 0.31, "mean_phonon_energy_meV": 19, "huang_rhys_factor": 16.1, "classical_barrier_to_nonradiative_capture_eV": 0.07, "emission_peak_if_radiative_eV": null, "emission_width_at_300_K_eV": null}}, "ground_state": {"method": "r²SCAN+rVV10", "program": "our DFT code", "energy_above_hull_meV_per_atom": 0, "magnetic_order": "none"}, "notes_on_the_results": {"notes": ["Aligned by the mean electrostatic potential, HSE06's valence-band top lies 0.08 eV below r²SCAN+rVV10's, and its conduction-band bottom 0.20 eV above r²SCAN+rVV10's, whose gap is 0.75 eV with the supercell's settings. These values leave out spin–orbit coupling, which narrows the ground state's gap by 0.13 eV. Unless it is said below, a deep level stays put while those edges move, so its depth changes by that edge's shift.", "The level (0/−1) isn't given: a further hole may well be held like the one before it, but this method can't show how deeply. It isn't known whether the defect can turn positive.", "At a charge of −1, with two unpaired electrons and 90% of the atoms' spin on one V, it has 6 Se at 2.52 to 2.70 Å, where Hf had 6 Se at 2.58 to 2.78 Å. At a charge of −2, with three unpaired electrons and 94% of the atoms' spin on one V, it has 6 Se at 2.70 to 2.75 Å, where Hf had 6 Se at 2.58 to 2.78 Å.", "At a charge of −1 the defect can capture an electron from the conduction-band bottom, which frees 0.59 eV. The atoms then move, by 3.3 amu^½ Å in mass-weighted distance, and give 0.31 eV to phonons, so the emission peaks at 0.29 eV. Of that relaxation, 0.14 eV is the correction for the cell's size, mostly for the ions' polarisation beyond it. The motion and its forces are only those within the cell. By the forces that set off that motion, the phonons' mean energy is 19 meV, and so the Huang–Rhys factor is 16. That makes the band 0.18 eV wide at half its height in the cold, and 0.30 eV at 300 K. The two states' parabolas cross 0.07 eV up, which is the classical barrier to capture without light. Any error in HSE06's gap passes into these energies. Stiff modes rule the phonons' mean energy, so the Huang–Rhys factor is a lower bound. This isn't the light of a transition within V's own d or f shells, which wasn't calculated. By these energies so much of what the capture frees goes to phonons that it would hardly give light, so its peak and width are only for information. In our tests in GaN, this method's emission peaks were 0.15 to 0.9 eV too low.", "These further numbers aren't settled. By r²SCAN+rVV10's own states, at +1, 0, −1, −2 and −3, (0/−1) lies 0.03 eV inside the valence band.", "These numbers aren't settled, and are only for information. With the Fermi level at the valence-band top, the formation energy came out at 0.54 eV or less at a charge of 0. A bound isn't a run's energy, but that of the next charge with a weakly bound carrier added.", "With the Fermi level at the valence-band top, the formation energy is 1.10 eV at a charge of +1 and 3.94 eV at −3. By these runs those charges are never stable, and in a larger cell the defect may not keep them.", "With the Fermi level less than 0.54 eV below the conduction-band bottom its energy is below zero, so it would form until it had pushed the Fermi level back."]}, "run_times": {"this_property": ["Our DFT code, r²SCAN single point, 2 runs (12 atoms): 16 s (30 k-points) and 35 s (120 k-points) on 4 vCPUs (AMD EPYC).", "Our DFT code, r²SCAN single point with band energies (12 atoms, 72 k-points, bands at 137 k-points): 18 s on 16 vCPUs (AMD EPYC).", "Our DFT code, r²SCAN single point with band energies (12 atoms, 72 k-points, bands at 28 k-points): 30 s on 4 vCPUs (AMD EPYC).", "Our DFT code, HSE06 single point with band energies (12 atoms, 48 k-points, bands at 1 k-point): 3.3 min on 16 vCPUs (AMD EPYC).", "Our DFT code, r²SCAN single point with band energies (12 atoms, 70 k-points, bands at 4 k-points): 19 s on 4 vCPUs (AMD EPYC).", "Our DFT code, r²SCAN DFPT Γ-point phonons, permittivity and Born charges with their ground state (12 atoms, 72 k-points, 270-point k-mesh for the density and further k-points of its own for the field's response): 11 s on one H100 GPU.", "pydefect, finite-size charge corrections, 31 runs: 1 to 3 s each on 4 vCPUs (AMD EPYC), summing to 68 s.", "Its runs, timed or not, include those on the perfect crystal, and any on an element, but not those behind its hull of competing phases."]}}